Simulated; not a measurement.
{"material": "A free film of monoclinic (P2₁/c) ZrO2 with (001) faces, 6 layers of cations thick, at its crystal's own lattice, with 2 × (HCl taken up) on each face of the cell", "series": ["A free film of monoclinic (P2₁/c) ZrO2 with (001) faces, 6 layers of cations thick, at its crystal's own lattice, with both faces ended alike. What changes is the ending.", "A free film of a compound in the phase monoclinic (P2₁/c) with (001) faces, 6 layers of cations thick, at its crystal's own lattice, with 2 × (HCl taken up) on each face of the cell. What changes is the compound.", "A free film of monoclinic (P2₁/c) ZrO2 with (001) faces, 6 layers of cations thick, at its crystal's own lattice, with n × (HCl taken up) on each face of the cell. What changes is the number n.", "A free film of ZrO2 with faces that come from the fluorite cube's {100}, 6 layers of cations thick, at its crystal's own lattice, with 2 × (HCl taken up) on each face of the cell. What changes is the phase and its face."], "method": "Plane-wave PAW DFT in VASP 6.6.1, with static nuclei and a 600 eV cutoff, on a neutral periodic film of Zr12O24Cl4H4 with 14 Å of vacuum and a dipole correction. It was cut from the crystal's r²SCAN+rVV10 structure (indexed on a cell of 5.130, 5.234 and 5.291 Å at 90.0°, 99.1° and 90.0°), with a face of 5.130 × 5.234 Å at 90.0°. Energies are on a 2×2 k-mesh that is shifted off Γ. Levels are on a 2×2 one with Γ, which can miss a band's edge, and so are HSE06's energies, as differences from r²SCAN+rVV10's. One-shot HSE06 is HSE06's energy and levels on r²SCAN+rVV10's orbitals, without self-consistency. There is no vibrational energy, substrate or electrode. The learned potential PET-MAD, with an electrostatic term of ours, relaxed 483 arrangements of a face on 1 cut of the crystal, with the inside held, and then 35 whole films. With its steps, r²SCAN+rVV10 relaxed 1 structure. No larger cell was searched, and no other phase unless the film fell into it. Every atom was free, with no symmetry. The other functionals' values are single points on that structure and on its crystal's. By our own marks, a film keeps its phase if at most a twentieth of its middle layers' bonds break, as few are new, and as vectors they lie within 0.42 Å of the crystal's on average. A bond that moves by over 1.2 Å counts as broken.", "known_errors": ["We have no measured energy for this sort of ending.", "The crystals' ionisation energies in HSE06, one-shot or self-consistent, against 9 from photoemission on oxides and GaN: 7% off on average (our mark is 10%), and 3 are too large in size; the changes between them are 71% off (mark 50%), and 24 of 27 go the right way. This missed our marks.", "A search with twice the effort, from another seed, found a lower form, by over 0.02 J/m², in 3 of 34 films with an ending or moved ions that keep their phase. The largest gain was 0.09 J/m², or 8% of their mean surface energy.", "The records give the forms so found, but a film with no such start may have missed as much.", "With hydrogen on the faces, the levels depend on which of several nearly tied arrangements is lowest. In 33 of our first 94 watered films with several forms, those within 0.1 eV of each other differed by over 0.5 eV in the vacuum's step, and by up to 1.9 eV, or 30% of an ionisation energy.", "In PBEsol, Quantum ESPRESSO's energies for each area differ from VASP's by 1.1% on average, in 82 of our bare films.", "On average over the 319 of our bare ZrO2 films that had both, one-shot HSE06 differs from self-consistent HSE06 by 0.2% in the energy for each area, +0.05 eV (+0.6%) in the ionisation energy and +0.12 eV (+2.4%) in the gap."], "thickness_at_the_crystal's_density_nm": 1.57, "r²SCAN+rVV10_phase": "Of the 42 bonds that its middle has as cut, it has broken 0, and it has made 0 new. As vectors they lie 0.12 Å from the crystal's. The coordination there is 6.6. So it keeps its phase.", "energies": {"about": "The film's energy over that of its crystal and the gases, for the area of its two faces, so it's their mean. The cell takes up 4 HCl, as free molecules at 0 K.", "surface_energy_J_per_m2": {"r²SCAN+rVV10": -0.155, "r²SCAN": -0.143, "PBEsol": -0.17, "LDA": -0.423, "one-shot HSE06": -0.085, "HSE06": -0.089}, "the_compound's_usual_phase": "monoclinic (P2₁/c)", "the_film's_energy_over_that_phase's_crystal_and_the_gases_meV_per_cation": {"r²SCAN+rVV10": -43.2, "r²SCAN": -40.0, "PBEsol": -47.5, "LDA": -118.2, "one-shot HSE06": -23.8, "HSE06": -25.0}, "coverage": "7.45 × (HCl taken up) per nm²", "energy_of_the_change_from_the_bare_film_eV": {"for": "each (HCl taken up)", "r²SCAN+rVV10": -1.659, "r²SCAN": -1.443, "PBEsol": -1.438, "LDA": -1.896, "one-shot HSE06": -1.308, "HSE06": -1.312, "methods_agree_on_the_sign": "yes"}}, "r²SCAN+rVV10_stress": {"about": "The film's stress beyond its crystal's, as the mean of its two faces. It's positive where a face would shrink, and x is along the cell's first axis.", "surface_stress_N_per_m": {"xx": -3.8, "yy": -1.4, "xy": -1.13}}, "levels_eV": {"the_top's_vacuum_over_the_bottom's": {"r²SCAN+rVV10": 0.01, "r²SCAN": 0.01, "PBEsol": 0.01, "LDA": 0.01, "HSE06": 0.01}, "about_the_edges": "Against the vacuum beside each face. The film's own edges are its last filled and first empty levels, wherever in the film they lie. The crystal's edges are those of the bulk, placed by the mean potential at the middle layers' cations, so they leave out surface states and confinement.", "the_film's_own_edges": {"r²SCAN+rVV10": {"top": {"ionisation_energy": 8.16, "electron_affinity": 4.72}, "bottom": {"ionisation_energy": 8.16, "electron_affinity": 4.72}, "gap": 3.44}, "one-shot HSE06": {"top": {"ionisation_energy": 8.81, "electron_affinity": 4.27}, "bottom": {"ionisation_energy": 8.8, "electron_affinity": 4.27}, "gap": 4.54}, "HSE06": {"top": {"ionisation_energy": 8.76, "electron_affinity": 4.37}, "bottom": {"ionisation_energy": 8.76, "electron_affinity": 4.37}, "gap": 4.39}}, "the_crystal's_edges": {"r²SCAN+rVV10": {"top": {"ionisation_energy": 9.0, "electron_affinity": 4.85}, "bottom": {"ionisation_energy": 8.99, "electron_affinity": 4.85}, "gap": 4.14}, "one-shot HSE06": {"top": {"ionisation_energy": 9.73, "electron_affinity": 4.42}, "bottom": {"ionisation_energy": 9.73, "electron_affinity": 4.41}, "gap": 5.31}, "HSE06": {"top": {"ionisation_energy": 9.74, "electron_affinity": 4.52}, "bottom": {"ionisation_energy": 9.74, "electron_affinity": 4.51}, "gap": 5.22}}, "change_in_the_crystal's_ionisation_energy_from_the_bare_film_as_the_faces'_mean": {"r²SCAN+rVV10": 1.37, "one-shot HSE06": 1.38, "HSE06": 1.41, "methods_agree_on_the_sign": "yes"}}, "r²SCAN+rVV10_structure": {"about": "Coordinations are Hoppe's effective ones, with their weighted bond lengths. An anion's charge is Bader's, with its hydrogens'. A face's anions are those down to 1.2 Å under its outer layer of cations.", "space_group_within_0.05_A": "P-1", "its_cut_leaves_two_like_faces": true, "the_crystal": {"coordination": 6.7, "bond_A": 2.143, "bader_charge_e": 2.67, "anions": ["4 O on 3 cations at 2.10 Å, -1.31 e", "4 O on 4 cations at 2.21 Å, -1.36 e"]}, "layers_of_cations_from_the_top": {"coordination": [6.6, 6.6, 6.6, 6.6, 6.6, 6.6], "bond_A": [2.198, 2.139, 2.141, 2.141, 2.139, 2.198], "bader_charge_e": [2.64, 2.67, 2.67, 2.67, 2.67, 2.64]}, "spacings_between_them_A": [2.648, 2.641, 2.638, 2.64, 2.648], "their_changes_from_the_crystal's_percent": [1.4, 1.1, 1.0, 1.1, 1.4], "each_face's_anions_and_any_foreign_ones_inside": {"top": ["1 Cl on 1 cation at 2.55 Å, -0.68 e", "1 Cl on 2 cations at 2.64 Å, -0.66 e", "1 O on 3 cations at 2.08 Å, -1.30 e", "1 O on 4 cations at 2.23 Å, -1.36 e", "2 OH on 2 cations at 2.08 Å, -0.65 e"], "bottom": ["1 Cl on 1 cation at 2.55 Å, -0.68 e", "1 Cl on 2 cations at 2.64 Å, -0.66 e", "1 O on 3 cations at 2.08 Å, -1.29 e", "1 O on 4 cations at 2.23 Å, -1.36 e", "2 OH on 2 cations at 2.08 Å, -0.65 e"]}, "cell_A": [[5.13, 0.0, 0.0], [0.0, 5.234, 0.0], [0.0, 0.0, 32.2]], "fractional_positions": {"Cl": "0.7951 0.8103 0.7822; 0.3999 0.3049 0.7643; 0.8010 0.7025 0.2357; 0.4061 0.1973 0.2178", "H": "0.2015 0.8148 0.7609; 0.9540 0.2020 0.7535; 0.2474 0.8051 0.2465; 0.9996 0.1922 0.2391", "O": "0.2798 0.7990 0.7333; 0.9133 0.2249 0.7242; 0.8499 0.6994 0.6856; 0.4765 0.2460 0.6697; 0.3912 0.7543 0.6582; 0.0147 0.3165 0.6421; 0.9355 0.8186 0.6046; 0.5607 0.2581 0.5866; 0.4743 0.7479 0.5773; 0.1013 0.1874 0.5591; 0.0162 0.6860 0.5231; 0.6450 0.2482 0.5044; 0.5564 0.7594 0.4956; 0.1853 0.3216 0.4768; 0.1000 0.8202 0.4409; 0.7269 0.2599 0.4226; 0.6405 0.7496 0.4134; 0.2657 0.1888 0.3953; 0.1862 0.6911 0.3579; 0.8095 0.2534 0.3418; 0.7244 0.7618 0.3303; 0.3510 0.3084 0.3144; 0.2877 0.7826 0.2758; 0.9213 0.2084 0.2667", "Zr": "0.6164 0.9612 0.7125; 0.1772 0.4775 0.6979; 0.6946 0.5469 0.6288; 0.2568 0.0460 0.6171; 0.7777 0.9610 0.5471; 0.3408 0.4612 0.5347; 0.8608 0.5465 0.4652; 0.4237 0.0466 0.4528; 0.9441 0.9617 0.3828; 0.5062 0.4608 0.3712; 0.0235 0.5303 0.3021; 0.5844 0.0467 0.2875"}}, "run_times": ["a crystal's r²SCAN+rVV10 relaxation in VASP, with steps from PET-MAD (12 atoms): 274 s on 16 vCPUs (AMD EPYC).", "a search of the faces with the learned potential PET-MAD, 5 runs (36 to 44 atoms): 150 to 200 s each on 16 vCPUs (AMD EPYC, Intel Xeon).", "a film's r²SCAN+rVV10 relaxation in VASP, with steps from PET-MAD, 2 runs (36 to 44 atoms): 556 to 628 s each on 16 vCPUs (AMD EPYC).", "relaxations with the learned potential PET-MAD, 2 runs (36 to 44 atoms): 32 to 42 s each on 8 vCPUs (Intel Xeon).", "a film's single points in VASP, in r²SCAN+rVV10, r²SCAN, PBEsol and the LDA, with Bader's charges by critic2, 2 runs (36 to 44 atoms): 471 to 919 s each on 16 vCPUs (AMD EPYC).", "a film's one-shot HSE06 single point in VASP, after one in r²SCAN+rVV10, 2 runs (36 to 44 atoms): 351 to 516 s each on 16 vCPUs (AMD EPYC).", "a film's HSE06 single point in VASP, after one in r²SCAN+rVV10, 2 runs (36 to 44 atoms): 2,932 to 2,958 s each on 32 vCPUs (AMD EPYC).", "a crystal's single points in VASP, in r²SCAN+rVV10, r²SCAN, PBEsol and the LDA, with Bader's charges by critic2 (12 atoms): 157 s on 8 vCPUs (Intel Xeon).", "a crystal's one-shot HSE06 single point in VASP, after one in r²SCAN+rVV10, 2 runs (12 atoms): 108 to 197 s each on 8 vCPUs (AMD EPYC, Intel Xeon).", "a crystal's HSE06 single point in VASP, after one in r²SCAN+rVV10 (12 atoms): 645 s on 16 vCPUs (Intel Xeon).", "a crystal's single points in VASP, in r²SCAN+rVV10, r²SCAN, PBEsol and the LDA, with Bader's charges by critic2 (12 atoms): 179 s on 16 vCPUs (AMD EPYC).", "a crystal's HSE06 single point in VASP, after one in r²SCAN+rVV10 (12 atoms): 1,148 s on 32 vCPUs (AMD EPYC).", "a molecule's r²SCAN+rVV10 relaxation in VASP, and its single points in the other functionals (2 atoms): 239 s on 16 vCPUs (AMD EPYC)."]}